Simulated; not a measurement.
{"step": "Ti(CH3)* → Ti(CH2)* + H*", "face": "TiSi(210)", "about": "Part of a network of reactions for the thermal atomic layer deposition of TiSi on itself. The slab was cut from the crystal at rev-vdW-DF2's lattice (a = 6.520, b = 3.632, c = 4.994 Å), and is 8.2 Å thick, with its lowest 56% of atoms held and Si outermost. In rev-vdW-DF2 it had the lowest surface energy of 38 endings of 9 low-index faces that aren't polar, each in its smallest cell, at chemical potentials midway between those of the film's equilibria with its two neighbouring solids. In rev-vdW-DF2's tests of this slab with Cl, CO and an adatom, a finer k-mesh than the energies' moved an energy of adsorption by up to 0.005 eV (0.3%), a wider cell (where the site was the same) by 0.006 eV (0.4%), and more held layers by 0.03 eV (1.6%), where the percentages are of those energies' mean size.", "method": "Plane-wave PAW DFT in our DFT code. rev-vdW-DF2 made the structures and vibrations, from starts that learned potentials proposed, and r²SCAN+rVV10, optB88-vdW and RPBE are single points on those structures. optB88-vdW is close kin to rev-vdW-DF2, so their agreement shows little, and RPBE has no dispersion, so it binds large fragments too weakly. A star marks what is adsorbed. Each fragment is alone in its cell on a clean face, where a film that grows is crowded and rough. Energies are electronic, with no zero-point energy unless they say so. The slab is Ti32Si32, with its lowest 36 atoms held, in a cell of 0.97 nm² by 25 Å, with a dipole correction. Its k-mesh is 2×2 shifted for structures and 3×3 shifted for energies, which are extrapolated from a Gaussian smearing of 0.2 eV. Each energy had a search for lower electronic states. rev-vdW-DF2's also tested for a magnet, and the other methods have spin only where it found one. Wavenumbers are with the slab held still, so by the reduced mass the stretch of a bond to one of its atoms is too low, by up to about half where that atom is much the lighter. Reactants and products are each at their lowest found, and apart, from runs that aren't among those timed here. Atoms count as bonded within 1.22 times the sum of their covalent radii plus 0.1 Å, and hollows of different stacking aren't told apart.", "search": "The learned potential PET-MAD began 18 scans and 40 guesses with the bonds half made, and refined the lowest, which it also tried at 24 other places. Another learned potential climbed from 32 copies of the lowest tops. DFT tried 4 of the lowest paths, and a lower one may exist. Moves between sites and conformers are taken to be faster than the step. One calculator jumped between all these structures, which is the likely cause of any warning on its trajectory's energy.", "known_errors": ["Against 15 barriers of small molecules on Ru, Rh, Ir and NiAl, derived from measurements (three are those of functionals that match molecular beams, one of them RPBE), the mean absolute error was 0.41 eV (46% of the mean size) in rev-vdW-DF2, 0.50 (55%) in r²SCAN+rVV10, 0.35 (39%) in optB88-vdW and 0.16 (18%) in RPBE. On average rev-vdW-DF2 put the 7 from the gas 0.56 eV (77%) too low, the 5 splittings on the surface 0.29 eV (31%) too low and the 3 recombinations 0.28 eV (22%) too high. In rev-vdW-DF2, 29 differences between them of over 0.2 eV (0.87 on average) were 58% off, and 86% had the right sign. So rev-vdW-DF2 missed our pass mark (0.2 eV and 25%, with differences under 50% off and 85% right in sign). RPBE met it. Trends between faces are barely tested. No measured case had a halogen, a precursor or a large ligand, or was on Mo or a silicide.", "In all 26 whole reactions that were checked against tabulated enthalpies (of metal halides, carbonyls and RuO₄), all four methods put the way from the gaseous precursor to the film too far uphill, by a mean 1.6 to 1.9 eV a molecule (47% to 57% of the mean size). Their spread doesn't show this error, and how it's shared among the steps is unknown.", "A random 162 steps were searched again on PET-MAD alone, about three times as hard and from another seed. In rev-vdW-DF2 its top was over 0.1 eV lower (about 14% of a typical barrier) in 24, and that much higher in 11. Only 10 of the lower ones were converged saddles that lead to the products, and those were at most 0.5 eV lower.", "As a test of the program alone, VASP made r²SCAN+rVV10 single points on the same structures for 1099 steps of smaller fragments without spin. Its barriers differed from our DFT code's by a mean 0.004 eV (0.6% of their mean size), and by at most 0.03."], "outcome": "The top is a saddle that was converged on DFT's forces, with a negative curvature along its mode. DFT relaxations from its two sides gave the structures before and after it. Those could stop at 0.05 eV/Å, so either may be a shelf and no true minimum.", "top_above_the_reactants_eV": {"rev-vdW-DF2": 1.02, "r²SCAN+rVV10": 1.21, "optB88-vdW": 1.03, "RPBE": 1.08, "range": "0.19 eV, 18% of their mean size (0.19 eV without RPBE)"}, "reaction_energy_eV": {"rev-vdW-DF2": 0.35, "r²SCAN+rVV10": 0.41, "optB88-vdW": 0.41, "RPBE": 0.64, "range": "0.29 eV, 64% of their mean size (0.06 eV without RPBE)", "signs": "agree"}, "rates": {"about": "By transition-state theory, at kT/h over the highest in free energy of the top and the two sides, with no tunnelling, diffusion or count of equivalent paths. Where two fragments meet, a constant is per site, and is to be multiplied by both coverages. The adsorbate's atoms vibrate harmonically on a rigid slab, with imaginary modes and those under 50 cm⁻¹ raised to that, which understates the entropy of what is loosely bound.", "°C": [200, 300, 400], "forward": {"rev-vdW-DF2_zero_point_change_to_the_top_eV": -0.17, "rev-vdW-DF2_prefactor_over_the_top_at_300_°C_per_s": "7.2e+12", "log10_rate_constant_per_s": {"rev-vdW-DF2": [3.7, 5.4, 6.5], "r²SCAN+rVV10": [1.7, 3.7, 5.1], "optB88-vdW": [3.6, 5.3, 6.5], "RPBE": [3.0, 4.8, 6.1], "range": [2.0, 1.7, 1.4], "range_without_RPBE": [2.0, 1.7, 1.4]}}, "backward": {"rev-vdW-DF2_zero_point_change_to_the_top_eV": -0.05, "rev-vdW-DF2_prefactor_over_the_top_at_300_°C_per_s": "3.1e+13", "log10_rate_constant_per_s": {"rev-vdW-DF2": [6.8, 8.1, 8.9], "r²SCAN+rVV10": [5.4, 6.9, 8.0], "optB88-vdW": [7.4, 8.6, 9.4], "RPBE": [9.2, 10.0, 10.6], "range": [3.8, 3.1, 2.6], "range_without_RPBE": [2.0, 1.7, 1.4]}}}, "in_rev-vdW-DF2": {"apart": {"Ti(CH3)*": "Ti to 2 Si and 3 Ti; C to 1 Ti", "Ti(CH2)*": "Ti to 3 Si and 2 Ti; C to 1 Si and 2 Ti; H to 1 Ti", "H*": "H to 1 Si and 2 Ti"}, "along_the_path": {"before": {"eV_against_the_top_on_the_structures_mesh": -0.92, "parting_C2–H5_Å": 1.11, "bonded": "Ti to 3 Si and 2 Ti; C to 1 Ti"}, "top": {"eV_against_the_top_on_the_structures_mesh": 0.0, "parting_C2–H5_Å": 1.79, "bonded": "Ti to 3 Si and 2 Ti; C to 1 Ti; H to 1 Si and 1 Ti"}, "after": {"eV_against_the_top_on_the_structures_mesh": -0.19, "parting_C2–H5_Å": 2.47, "bonded": "Ti to 3 Si and 2 Ti; C to 1 Ti; H to 1 Si and 2 Ti"}}, "at_the_top": {"bonds_to_the_slab_Å": {"Ti1–Ti(s)": [2.47, 2.8], "Ti1–Si(s)": [2.66, 2.77, 2.89], "C2–Ti(s)": [2.25], "H5–Si(s)": [1.77], "H5–Ti(s)": [1.87]}, "own_bonds_Å": {"Ti1–C2": 2.02, "C2–H3": 1.11, "C2–H4": 1.11}, "bader_charge_e": -0.02, "bader_charges_e": {"Ti1": 1.09, "C2": -0.74, "H3": 0.01, "H4": 0.02, "H5": -0.39}, "work_function_eV": {"clean": 4.59, "with_it": 3.94}, "d_band_centre_of_the_bonded_atoms_when_clean_eV": 1.05, "largest_move_of_a_slab_atom_Å": 0.23, "wavenumbers_cm-1": "730i 111 118 157 210 287 395 466 559 659 860 1261 1351 2888 2962", "structure_Å": "Ti1 0.00 0.00 1.33; C2 1.88 0.44 1.92; H3 1.90 1.46 2.34; H4 2.42 -0.26 2.59; H5 3.24 1.04 0.93; Si(s) 0.65 1.69 -0.76; Ti(s) -0.92 -0.40 -0.92; Ti(s) 2.34 -0.14 -0.21; Si(s) -1.54 2.13 0.12; Si(s) 0.67 -2.25 0.08; Si(s) 4.71 0.78 -0.03"}}, "run_times": ["a search for a fragment's poses with the learned potential PET-MAD (69 atoms): 138 s on 16 vCPUs (AMD EPYC).", "a search for a step's saddles with the learned potential PET-MAD (69 atoms): 301 s on 16 vCPUs (AMD EPYC).", "rev-vdW-DF2 search for a saddle and its ends in our DFT code, with the learned potential PET-MAD choosing the steps, 2 runs (69 atoms): 384 to 1,909 s each on 16 vCPUs (AMD EPYC, Intel Xeon).", "rev-vdW-DF2 relaxation of a slab in our DFT code (64 atoms): 52 s on 16 vCPUs (Intel Xeon).", "rev-vdW-DF2 single point on a slab in our DFT code, with a search for lower electronic states, 3 runs (64 to 69 atoms): 60 to 258 s each on 16 vCPUs (AMD EPYC, Intel Xeon).", "r²SCAN+rVV10 single point on a slab in our DFT code, with a search for lower electronic states, 2 runs (64 to 69 atoms): 118 to 346 s each on 16 vCPUs (AMD EPYC, Intel Xeon).", "optB88-vdW single point on a slab in our DFT code, with a search for lower electronic states, 2 runs (64 to 69 atoms): 72 to 97 s each on 16 vCPUs (Intel Xeon).", "RPBE single point on a slab in our DFT code, with a search for lower electronic states, 2 runs (64 to 69 atoms): 32 to 65 s each on 16 vCPUs (Intel Xeon).", "searches for saddles and their ends with a learned potential, and not DFT (69 atoms): 23 s on one shared H100.", "rev-vdW-DF2 force constants of an adsorbate by finite differences in our DFT code (69 atoms): 537 s on 16 vCPUs (AMD EPYC)."]}